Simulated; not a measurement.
{"formula": "Ti4GaSn", "space_group": "C2/m", "property": "plasma frequency and Fermi velocity", "method": {"name": "r²SCAN", "program": "The DFT code and BoltzTraP2 26.3.1", "known_error": "In our tests on 28 metals, its plasma frequencies missed the measured ones by 13% in the median and were mostly too high, most of all in the magnets Fe and FeSn, at 1.7 and 2.6 times the measured."}, "notes": ["BoltzTraP2 interpolated the bands from 3851 irreducible k-points. The sums over the Fermi surface are at 300 K, without spin–orbit coupling. The plasma frequency is Drude's, unscreened. All electrons are taken to have one mean free path λ, which isn't calculated. Correlations that make electrons heavier are left out."], "caution": "The crystal's structure or ground state is in some doubt; see the notes after the results.", "structure": {"cell": {"a": 9.64, "b": 3.64, "c": 6.198, "beta": 108.51}, "sites": [["Ti", "4i", 0.3315, 0, 0.6761], ["Ti", "4i", 0.3343, 0, 0.1561], ["Ga", "2a", 0, 0, 0], ["Sn", "2c", 0, 0, 0.5]], "relaxed_in": "r²SCAN", "starting_structure": "a calculated one from the Alexandria database"}, "values": {"plasma_frequency_eV": 3.07, "rms_fermi_velocity_1e5_m_per_s": 3.36, "resistivity_times_mean_free_path_1e-16_ohm_m2": 19.2, "lowest_plasma_frequency_eV": 1.75, "highest_plasma_frequency_eV": 4.31, "resistivity_times_mean_free_path_along_best_axis_1e-16_ohm_m2": 10.9, "resistivity_times_mean_free_path_along_worst_axis_1e-16_ohm_m2": 53.8}, "ground_state": {"method": "r²SCAN", "program": "dft", "energy_above_hull_meV_per_atom": 72, "magnetic_order": "none"}, "notes_on_the_results": {"notes": ["The plasma frequency is 4.31 eV at 2° from c, 2.58 along b and 1.75 at 2° from the normal to the bc plane, with a root mean square of 3.07. On their own k-mesh, these sums have 0.55 states per eV and atom at the Fermi level.", "The resistivity times λ is 10.9 × 10⁻¹⁶ Ω m² at 3° from c, 21.7 along b and 53.8 at 3° from the normal to the bc plane, with a harmonic mean of 19.2.", "The remaining notes are on the crystal's structure and ground state.", "Another structure of this formula, one from OQMD in space group P-6m2, lies 31 meV per atom below the crystal."]}, "run_times": {"this_property": ["r²SCAN single point with band energies, 8 runs (6 atoms, 512 k-points): from 5 s (bands at 218 k-points) to 20 s (bands at 1,925 k-points) on 16 vCPUs, summing to 90 s.", "BoltzTraP2, band interpolation and Boltzmann transport, 3 runs (6 atoms, 6 bands): from 4 s (218 irreducible k-points) to 9 s (1,418 irreducible k-points) on 4 vCPUs (Intel Xeon), summing to 17 s.", "BoltzTraP2, band interpolation and Boltzmann transport (6 atoms, 6 bands, 3,851 irreducible k-points): 31 s on 32 vCPUs (AMD EPYC).", "Together these used 42 vCPU-minutes."]}}